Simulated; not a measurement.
{"formula": "C30H44N2O4", "space_group": "P-1", "property": "relaxed structure and formation energy", "method": {"name": "r²SCAN+rVV10", "program": "dft", "known_error": "On molecular and organic crystals with hydrogen in our tests, none with a Hubbard U, it put 14 formation energies 0.1 eV per atom below their measured enthalpies, and made volumes 5% too small, on average. Its competing phases and elements may have used any of our builds. Put on one zero, their energies agreed within 0.13 meV per atom in nine of ten, but about one magnetic run in fifty ended in another state."}, "notes": ["The hull is built from a list of measured and predicted phases of these elements, in the same method. Most of those were relaxed by a learned potential and then loosely by DFT, which in a few left the potential's cell as it was.", "The formation energy leaves out zero-point energy, which matters with so much hydrogen.", "The cohesive energy is relative to free atoms, and not to free molecules.", "An organic compound can lie far above the hull and still keep, since its bonds change only over high barriers.", "The groups are judged by their atoms' distances, and leave out bonds to metals.", "A label such as C1 counts that element's sites, in the structure's order.", "The formation energy is relative to graphite, H₂ molecules, O₂ molecules and N₂ molecules.", "Our list of phases has no other structure of this formula, so none was compared.", "In a crystal of molecules, the gap in r²SCAN+rVV10 was typically 35 to 45% narrower than by G₀W₀ in our tests."], "structure": {"cell": {"a": 5.197, "b": 9.943, "c": 12.851, "alpha": 83.79, "beta": 83.26, "gamma": 92.2}, "sites": [["C", "2i", -0.0066, 0.4038, 0.1505], ["C", "2i", 0.0343, 0.0999, 0.782], ["C", "2i", 0.0759, 0.8081, 0.3885], ["C", "2i", 0.1148, 0.118, 0.5623], ["C", "2i", 0.1146, 0.8182, 0.278], ["C", "2i", 0.1377, 0.3148, 0.2256], ["C", "2i", 0.1802, 0.5014, 0.7915], ["C", "2i", 0.2143, 0.8595, 0.0592], ["C", "2i", 0.2287, 0.0249, 0.7311], ["C", "2i", 0.2379, 0.7248, 0.4517], ["C", "2i", 0.2658, 0.0347, 0.6217], ["C", "2i", 0.3308, 0.411, 0.863], ["C", "2i", 0.3218, 0.2205, 0.1721], ["C", "2i", 0.4508, 0.1373, 0.2547], ["C", "2i", 0.4466, 0.4267, 0.5141], ["H", "2i", -0.0041, 0.2538, 0.2837], ["H", "2i", 0.0611, 0.4385, 0.7487], ["H", "2i", 0.1219, 0.6603, 0.893], ["H", "2i", 0.1328, 0.4636, 0.0909], ["H", "2i", 0.1443, 0.1245, 0.4769], ["H", "2i", 0.2018, 0.3449, 0.9219], ["H", "2i", 0.1979, 0.7489, 0.0751], ["H", "2i", 0.2127, 0.8909, 0.9758], ["H", "2i", 0.214, 0.7367, 0.5366], ["H", "2i", 0.2462, 0.3803, 0.2706], ["H", "2i", 0.2162, 0.1536, 0.1275], ["H", "2i", 0.2677, 0.7624, 0.2413], ["H", "2i", 0.247, 0.4277, 0.5522], ["H", "2i", 0.3168, 0.5611, 0.7308], ["H", "2i", 0.3057, 0.0717, 0.3076], ["H", "2i", 0.3944, 0.897, 0.0852], ["H", "2i", 0.4122, 0.9772, 0.5823], ["H", "2i", 0.4553, 0.4711, 0.9055], ["H", "2i", 0.453, 0.3472, 0.8165], ["H", "2i", 0.4692, 0.2798, 0.1159], ["H", "2i", 0.4502, 0.7962, 0.698], ["H", "2i", 0.4414, 0.3789, 0.4409], ["O", "2i", 0.0044, 0.0816, 0.8886], ["O", "2i", 0.3625, 0.9448, 0.7953], ["N", "2i", 0.4006, 0.6453, 0.4133]], "relaxed_in": "r²SCAN+rVV10", "before_relaxation": {"source": "a measured one from the Crystallography Open Database", "space_group": "P-1", "cell": {"a": 5.303, "b": 10.378, "c": 13.046, "alpha": 84.67, "beta": 84.66, "gamma": 89.05}, "sites": [["C", "2i", 0.0002, 0.4009, 0.1562], ["C", "2i", 0.0324, 0.0996, 0.7772], ["C", "2i", 0.0761, 0.8064, 0.389], ["C", "2i", 0.1123, 0.1221, 0.5644], ["C", "2i", 0.1152, 0.8187, 0.2808], ["C", "2i", 0.135, 0.3083, 0.2288], ["C", "2i", 0.1755, 0.5069, 0.7894], ["C", "2i", 0.2111, 0.865, 0.0647], ["C", "2i", 0.2265, 0.0272, 0.7283], ["C", "2i", 0.2366, 0.7217, 0.4524], ["C", "2i", 0.2641, 0.0399, 0.6216], ["C", "2i", 0.3152, 0.4143, 0.8601], ["C", "2i", 0.3235, 0.2168, 0.1777], ["C", "2i", 0.4487, 0.1323, 0.2574], ["C", "2i", 0.4568, 0.4314, 0.5078], ["H", "2i", 0.0089, 0.257, 0.2726], ["H", "2i", 0.078, 0.4574, 0.7477], ["H", "2i", 0.0965, 0.6484, 0.886], ["H", "2i", 0.1252, 0.4503, 0.1104], ["H", "2i", 0.1388, 0.129, 0.4926], ["H", "2i", 0.1958, 0.3602, 0.9034], ["H", "2i", 0.1983, 0.7724, 0.074], ["H", "2i", 0.2181, 0.8934, 0.9924], ["H", "2i", 0.22, 0.7273, 0.5234], ["H", "2i", 0.2239, 0.3582, 0.2732], ["H", "2i", 0.2365, 0.1634, 0.1352], ["H", "2i", 0.2432, 0.7707, 0.248], ["H", "2i", 0.2789, 0.4286, 0.5331], ["H", "2i", 0.2985, 0.5568, 0.7428], ["H", "2i", 0.3231, 0.0782, 0.2989], ["H", "2i", 0.3621, 0.8912, 0.0922], ["H", "2i", 0.3923, 0.9928, 0.5882], ["H", "2i", 0.4109, 0.4622, 0.9025], ["H", "2i", 0.428, 0.3615, 0.8196], ["H", "2i", 0.4508, 0.2664, 0.1333], ["H", "2i", 0.4736, 0.8144, 0.6971], ["H", "2i", 0.4764, 0.3933, 0.4424], ["O", "2i", 0.0049, 0.0785, 0.8822], ["O", "2i", 0.3626, 0.9472, 0.7913], ["N", "2i", 0.3933, 0.6428, 0.4174]]}}, "values": {"formation_energy_eV_per_atom": -0.164, "energy_above_hull_meV_per_atom": 154, "cohesive_energy_eV_per_atom": 4.6, "band_gap_eV": 3.03, "gap_is_direct": true, "least_direct_gap_eV": 3.03, "density_g_per_cm3": 1.26, "volume_Å3_per_atom": 8.18, "magnetic_order": "none", "covalent_groups_of_non_metals_per_formula_unit": {"C30H44N2O4": 1}, "dimensions_of_bonding": 0, "is_polar": false, "nearest_neighbours_Å": {"C–H": 1.08, "C–N": 1.27, "C–O": 1.35, "C–C": 1.38}, "neighbours": {"C1, C6, C7 and C13": "2 H at 1.09 to 1.10 Å (106 to 107° apart) and 2 C at 1.51 to 1.52 Å (C–C–C 109 to 114°)", "C2 and C9": "1 O at 1.35 Å and 2 C at 1.38 to 1.42 Å", "C3": "3 C (1 at 1.39, 1 at 1.40 and 1 at 1.46 Å)", "C4, C5 and C11": "1 H at 1.08 Å and 2 C at 1.38 to 1.40 Å (C–C–C 120 to 121°)", "C8": "3 H (1 at 1.09 and 2 at 1.10 Å) and 1 O at 1.43 Å", "C10": "1 H at 1.10 Å, 1 N at 1.27 Å and 1 C at 1.46 Å (N–C–C 124°)", "C12": "3 H at 1.09 Å and 1 C at 1.52 Å", "C14": "2 H at 1.10 Å (108° apart), 1 O at 1.43 Å and 1 C at 1.51 Å (O–C–C 110°)", "C15": "2 H at 1.09 and 1.10 Å (108° apart), 1 N at 1.44 Å and 1 C at 1.53 Å (N–C–C 110°)", "H1, H2, H3, H4, H5, H6, H7, H8, H9, H10, H11, H12, H13, H14, H15, H16, H17, H18, H19, H20, H21 and H22": "1 C at 1.08 to 1.10 Å", "O1 and O2": "2 C at 1.35 to 1.43 Å (117° apart)", "N": "2 C at 1.27 and 1.44 Å (117° apart)"}, "lowest_mixture_of_other_formulas": [{"formula": "CH4", "space_group": "I-43m", "share_of_atoms": 0.469, "formation_energy_eV_per_atom": -0.258, "structure_is_from": "the Materials Project"}, {"formula": "C", "share_of_atoms": 0.281}, {"formula": "NH3·H2O", "space_group": "Pbca", "share_of_atoms": 0.175, "formation_energy_eV_per_atom": -0.675}, {"formula": "H2O", "space_group": "R-3", "share_of_atoms": 0.075, "formation_energy_eV_per_atom": -1.067, "structure_is_from": "the Materials Project"}], "energy_above_that_mixture_meV_per_atom": 154}, "measured": ["Measured at 298 K: a = 5.303 Å, b = 10.378 Å, c = 13.046 Å, α = 84.67°, β = 84.66° and γ = 89.05° (Paul et al., Acta Crystallographica E, 2010; COD 2226193). The relaxed volume is 8.0% smaller. In the measured cell, the relaxed fractional coordinates put every atom but H within 0.11 Å of its measured place, and every H within 0.29 Å. A measured place of H is often rough, above all where it was found with X-rays, which hardly see H and put it too near the atom that it is bonded to."], "notes_on_the_results": {"notes": ["DFT reaches this structure both by itself and after a learned potential has taken the relaxation's first steps. No distortion of lower symmetry was looked for, except any that an order of spins or orbitals brings, so the crystal may be unstable against one.", "Its volume ends 8% smaller than in the measured structure from which it began. The calculation leaves out thermal and zero-point expansion.", "The strongest bonds, judged by their lengths, form separate C₃₀H₄₄O₄N₂ groups, and the shortest contact between those is H–H at 1.97 Å. Between atoms other than H it is O–O at 3.13 Å.", "No moments survive from a start with parallel spins.", "The band gap is direct, at the zone-boundary point k = (0.5, 0, 0.5). The valence bands are as high at the zone-boundary point k = (0, 0.5, 0.5), to within 0.01 eV. The conduction bands are as low at the zone-boundary point k = (0.5, 0, 0), to within 0.01 eV. Here k is in the reciprocal axes of the conventional cell."]}, "run_times": {"relaxation_and_ground_state": ["The learned potential PET-MAD, first guess at the structure, which DFT may not use (80 atoms): 71 s on 4 vCPUs (AMD EPYC).", "r²SCAN+rVV10 single point, 2 runs (80 atoms, 16 k-points, spin-polarised): 26 to 29 s each on 16 vCPUs (Intel Xeon).", "r²SCAN+rVV10 relaxation, 5 runs (80 atoms): from 16 s (12 k-points, 2 steps) to 40 s (72 k-points, 2 steps) on 16 vCPUs (Intel Xeon), summing to 2.5 min.", "r²SCAN+rVV10 single point with band energies, 2 runs (80 atoms, 16 k-points): 31 s (bands at 52 k-points) and 37 s (bands at 81 k-points) on 16 vCPUs (Intel Xeon).", "Together these used 77 vCPU-minutes."]}}